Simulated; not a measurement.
{"formula": "Ag4Au5", "space_group": "I4/mmm", "property": "Bader charges", "method": {"name": "r²SCAN, with Bader's analysis of the density", "program": "our DFT code", "known_error": "In our tests on over 100 crystals, our DFT code's and VASP's mean charges of an element differed by 0.01 e in the median, and by about 0.3 e at most, in perchlorates, where our DFT code's match a calculation with all the electrons."}, "notes": ["A Bader charge is not an oxidation state: in a salt it's usually smaller, and in an alloy it also counts how the atoms share the space.", "Our own script averages the atoms' charges, and gives any maximum of the density on a bond between two like atoms of a non-metal or metalloid to those atoms.", "Electrons between the atoms, as in an electride, count as an atom's unless the density has a maximum there.", "The values leave out spin–orbit coupling."], "values": {"mean_charges_e": {"Ag": 0.22, "Au": -0.18}, "mean_basin_volumes_Å3": {"Ag": 15.7, "Au": 18.7}}, "structure": {"cell": {"a": 8.682, "c": 4.154}, "sites": [["Ag", "8h", 0.3335, 0.3335, 0], ["Au", "2a", 0, 0, 0], ["Au", "8i", 0.3322, 0, 0]], "relaxed_in": "r²SCAN", "starting_structure": "a calculated one from the Alexandria database"}, "ground_state": {"method": "r²SCAN", "program": "our DFT code", "energy_above_hull_meV_per_atom": 2, "magnetic_order": "none"}, "run_times": {"this_property": ["Our DFT code, r²SCAN single point with Bader charges (9 atoms, 648 k-points): 44 s on 4 vCPUs (Intel Xeon)."]}}